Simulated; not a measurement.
{"formula": "SrSnO3", "space_group": "I4/mcm", "property": "point defect", "of": {"defect": "interstitial H"}, "method": {"name": "DD-RSH-CAM supercell at one k-point, with the atoms held where r²SCAN left them after a search in PBEsol, and corrected for its size", "program": "VASP 6.6.1, with our DFT code for the band gap and the permittivities, and pydefect 0.10.1 for the correction", "known_error": "Hydrogen's levels were 0.13 eV from measured ones on average in eight semiconductors, though in wide gaps it came out deep where a shallow state is also seen."}, "notes": ["Charges from +1 to −1 were calculated, in a supercell of 60 atoms whose images lie 9.9 Å apart. There, at one mean-value k-point, away from Γ, VASP relaxed twelve defect structures with PBEsol, and then, with r²SCAN, the best at each charge that the defect held. A relaxation stops, often at its first step in the second functional, once it is predicted to gain under 4 meV more in the first or 8 meV in the second, and that gain is counted. One that runs out of steps may have up to 50 meV left. The size correction (after Kumagai and Oba) uses a static permittivity of 15.2 to 18.8 by axis.", "VASP then ran DD-RSH-CAM on four of the defect's structures and on the perfect cell, with the atoms held. Those are the states that were stable in r²SCAN or might become so, and the hybrid hasn't tested any other charge. The valence-band top is the perfect cell's highest level, moved by r²SCAN's step from its k-point to the true top, and the gap of 4.8 eV is DD-RSH-CAM's by our DFT code. These values leave out spin–orbit coupling, which hardly changes the ground state's gap. DD-RSH-CAM's share of exact exchange falls from 100% at short range to 25% at long range, which is the inverse of the crystal's electronic permittivity, and is half way between at 0.3 Å.", "Only its likeliest places were calculated, so a lower one may have been missed. Only the nearest neighbours are listed, so longer bonds may be left out.", "The remaining notes are on the crystal's structure and ground state.", "A real form can lie above another if it is made at high pressure or temperature. DFT can also misrank two forms, as r²SCAN puts rutile above anatase, and hcp Co above bcc.", "The gap in r²SCAN is typically 20 to 30% too narrow, by our tests."], "caution": "Some of these results are doubtful; see the notes after them.", "values": {"host_band_gap_eV": 4.81, "stable_charges": [1, 0], "transition_levels": [{"charges": "+1/0", "above_valence_band_eV": 4.8, "below_conduction_band_eV": 0.01, "kind": "shallow donor"}]}, "structure": {"cell": {"a": 5.675, "c": 8.225}, "sites": [["Sr", "4b", 0, 0.5, 0.25], ["Sn", "4c", 0, 0, 0], ["O", "4a", 0, 0, 0.25], ["O", "8h", 0.1979, 0.6979, 0]], "relaxed_in": "r²SCAN", "starting_structure": "a calculated one from the Materials Project"}, "ground_state": {"method": "r²SCAN", "program": "our DFT code", "energy_above_hull_meV_per_atom": 7, "magnetic_order": "none"}, "notes_on_the_results": {"notes": ["As the Fermi level rises through the gap, the defect's charge goes from +1 to 0. (+1/0) is shallow: no deeper state of its electron was found, and a hydrogen-like model with a calculated band mass of 0.31 free-electron masses binds it by roughly 0.014 eV. No negative state was found to be stable in the gap (though the crossing (+1/−1) lies only 0.48 eV inside the conduction band).", "Counting from the valence-band top, the study from r²SCAN's energies, in HSE06's gap of 3.5 eV, has (+1/0) shallow, about 0.014 eV from the conduction-band bottom by a hydrogen-like model.", "At a charge of +1, it has 1 O at 1.04 Å.", "These further numbers aren't settled. Another state at a charge of 0 isn't counted, since some of the charge is in a band. If it is counted, then by DD-RSH-CAM's own states, at +1, 0 and −1, (+1/0) lies 0.44 eV inside the conduction band. The energy of so spread an electron depends on the cell. At its one k-point, the perfect crystal's lowest empty level lies 1.07 eV above the conduction-band bottom, and the electron gains up to 0.49 eV by exchange with itself.", "A shallow level's depth isn't the hybrid's own, since the model takes its mass and permittivity from the study in r²SCAN. In our tests on nine oxides of Zn, Cd or main-group metals, DD-RSH-CAM's gap was always wider than the measured one, by 0.7 eV on average. So this gap may be too wide, and levels may lie nearer one edge or both than is given.", "The remaining notes are on the crystal's structure and ground state.", "The crystal lies 7 meV per atom above another structure of this formula, a measured one (COD 9014162) in space group Pnma."]}, "run_times": {"this_property": ["Our DFT code, r²SCAN DFPT permittivity and Born charges with their ground state (10 atoms, 5×5×5 k-mesh, further k-points of its own for the field's response): 8 s on 16 vCPUs (AMD EPYC).", "Our DFT code, RPA@r²SCAN dielectric matrix at one q-point with its ground state (10 atoms, 4 k-points, 1,189 empty bands, 150 eV screening cutoff): 12 s on 16 vCPUs (AMD EPYC).", "Our DFT code, DD-RSH-CAM single point (10 atoms, 75 k-points): 19 s on 16 vCPUs (AMD EPYC).", "Our DFT code, DD-RSH-CAM's screened stand-in single point with band energies (10 atoms, 75 k-points, bands at 3 k-points): 32 s on 16 vCPUs (AMD EPYC).", "Our DFT code, HSE06 single point with band energies (10 atoms, 75 k-points, bands at 3 k-points): 27 s on 16 vCPUs (AMD EPYC).", "Our DFT code, r²SCAN single point with band energies (10 atoms, 5×5×5 k-mesh, bands at 4 k-points): 6 s on 4 vCPUs (AMD EPYC).", "Our DFT code, r²SCAN DFPT Γ-point phonons, permittivity and Born charges with their ground state (10 atoms, 5×5×5 k-mesh, further k-points of its own for the field's response): 19 s on 16 vCPUs (AMD EPYC).", "pydefect, finite-size charge corrections, 14 runs: 2 to 3 s each on 4 vCPUs, summing to 35 s.", "Its runs, timed or not, include those on the perfect crystal, and the semilocal search for the defect's structures."]}}